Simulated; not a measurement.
{"film": "amorphous In–Ga–Zn oxide (In:Ga:Zn = 1:1:4)", "defect": "one H in an oxygen vacancy", "method": "Plane-wave PAW DFT in VASP 6.6.1, with the potentials In_d, Ga_d_GW, Zn, O and H, at 450 eV, in a periodic amorphous cell of about 72 metal atoms, made self-consistent at the one k-point (¼, ¼, ¼). Each run begins with a rough one in PBEsol, which in a charged cell gives a BRMIX warning, as it starts from neutral atoms. Every run is a single point at a structure that r²SCAN relaxed in our DFT code, in a cell that a learned potential had quenched. A defect's structure is a minimum from a search about one site. It needn't be the lowest there, nor its charge the stable one. The cell has one defect for about 100 O, and a uniform background cancels any charge. Its O are matched to the perfect film's by the least movement, which also names any vacant site, and a distance from the defect is from the nearest of that site and its H. r²SCAN and LAK are meta-GGAs, and HSE06 is a screened hybrid. A hyperfine coupling, as ESR or ENDOR sees it, is between the cell's one unpaired electron and a nucleus, with the atoms at rest, scalar relativity and no spin–orbit coupling. It has an isotropic (Fermi contact) part and a dipolar one, and its principal values include both. The core's polarisation is included for O, and left out for the metals. The nuclear g-factors are 5.586 for ¹H, −0.758 for ¹⁷O, 1.231 for ¹¹⁵In, 1.344 for ⁶⁹Ga and 0.350 for ⁶⁷Zn, from PySCF's table. An atom's spin is that within its own sphere, so the atoms' spins add up to less than one, and H's small sphere holds only about 37% of a neutral H atom's. The spread is the share of the atoms over which the spin lies, by the participation ratio of their spins' sizes. The pattern's standard deviation is that in field of all the ESR lines together, resolved splittings included, from the couplings of all the cell's In, Ga and H, taken as those isotopes, over all directions, at a g of 2 and in a much greater field. It isn't one line's width, and where one nucleus gives most of it, ESR may see separate lines. In, Ga and Zn count as bonded to O within 2.65, 2.35 and 2.5 Å, and to H within 2.45, 2.2 and 2.25, and H to O within 1.3.", "film's_making": "The film is modelled by 6 cubic, periodic and stoichiometric cells of 156 atoms, with no surface and no hydrogen of their own. A learned potential cooled each from a melt, at 10 K/ps from 1,900 to 700 K, at no pressure. 2 more of this film's cells were dropped for beginning to crystallise. r²SCAN relaxed the cells to zero pressure, though a cube keeps a shear stress of about 1 GPa, and aged them: it put a vacancy (neutral, and +2) or a proton at each O, or a hydride beside each metal atom, relaxed, undid that and relaxed again, and kept any form that was over 0.04 eV lower with no O–O or metal–metal bond. A wider search can still find lower ones. A sputtered or ALD film isn't made so, and its structure may differ.", "known_errors": "Such a form is almost never the stable one, and many sites have none. Of about 2,100, 99% lay over the mean of the two neighbouring charges in HSE06, and a neutral H atom by 1.7 to 3.2 eV. In eight small radicals in r²SCAN, each element's largest principal values were on average within 3% of those of PySCF with all electrons. In another, whose spin lies in a p orbital of O, r²SCAN's isotropic part there was 50% too large, and HSE06's 4%. At a Zn with spin in its d shell, the core's term that is left out can exceed the isotropic coupling. In six defects' cells in r²SCAN, four k-points moved the largest isotropic coupling by at most 3%, though in three the gap closed, so a larger cell, which wasn't tried, might not hold the electron so. LAK's and HSE06's values are at r²SCAN's structure, and would differ at their own. No second code has repeated a film.", "lab_check": "Against the largest principal values at ten nuclei, of interstitial Zn in ZnSe, H in CaF₂, muonium in MgO and the radicals ZnH, GaO and InO, HSE06's median miss was 5%, with eight within 30%, which passes our bars of 15% and three quarters. r²SCAN's was 5%, and LAK's 6%. But the only Ga and In among them, in GaO and InO, were 46 and 68% too small in HSE06, 30 and 44% in r²SCAN, and 10 and 12% in LAK. We found no measured coupling of a vacancy, or in a film.", "series": "Hyperfine couplings: single H atoms in oxygen vacancies in amorphous In–Ga–Zn oxide (In:Ga:Zn = 1:1:4)", "cell": {"name": "cell 5, site 107", "atoms_with_no_defect": "In12 Ga12 Zn48 O84", "side_Å": 12.55, "film's_density_g/cm³": 5.7}, "charge": "0", "hydrogen_is": "H on metal", "metals_about_the_vacant_site_in_the_perfect_film": "InGaZn2", "atoms_within_4_Å_of_the_defect_or_described_below,_by_their_numbers_in_this_cell,_xyz_in_Å": "the vacant site: 1.33 2.08 -0.08; H 155: 0.00 0.00 0.00; Ga 15: 1.05 3.82 -0.04; In 3: 0.27 0.57 -1.66; Zn 28: 1.64 1.82 1.93; In 9: 1.68 -1.20 0.46; Zn 62: -1.12 0.07 1.87; O 122: 0.90 -0.09 2.08; Zn 68: 3.76 1.41 -0.32; O 116: 2.39 0.00 -1.15; Zn 31: -1.43 -2.14 -0.64; O 124: -1.18 -0.96 -2.23; O 108: 0.48 -2.69 -0.26; O 95: -1.54 1.72 -1.51; O 153: -2.15 -1.37 1.13; O 140: 3.47 1.31 1.62; O 87: -1.45 1.90 1.62; O 85: 1.36 4.40 -1.81; O 103: -0.78 4.09 -0.09; O 146: 3.97 3.25 -0.92; O 107: 1.78 4.99 1.22; Ga 13: -1.89 2.63 0.01; O 99: 0.75 1.59 -3.35; O 111: 0.74 2.89 3.20; Zn 61: -2.80 0.27 -2.05; In 10: 1.75 2.82 5.04", "about_this_form": ["This form is a separate and much higher structure, and not the next lower charge's form with one electron fewer."], "electrons": "one more than O²⁻, OH⁻, H⁻ and H₂ need", "energy_over_the_mean_of_the_two_neighbouring_charges'_forms_in_HSE06_in_dft,_which_is_positive_if_this_form_is_never_the_stable_one_eV": 1.0, "spin's_spread": {"r²SCAN": 0.044, "LAK": 0.044, "HSE06": 0.038}, "atom_with_the_most_spin_in_its_sphere": {"r²SCAN": "Ga 15", "LAK": "Ga 15", "HSE06": "Ga 15"}, "nuclei,_which_are_any_H_and_the_atoms_with_the_most_spin_or_contact_density": [{"nucleus": "¹H of atom 155", "neighbours_(and_how_many_O_each_metal_has)": "In at 1.78 Å (4 O), In at 2.12 Å (4 O), Zn at 2.19 Å (4 O); nearest O at 2.26 and 2.66 Å", "spin_in_s,_p_and_d": {"r²SCAN": "0.010 0.000 0.000", "LAK": "0.010 0.000 0.000", "HSE06": "0.009 0.000 0.000"}, "isotropic_coupling_MHz": {"r²SCAN": 41.3, "LAK": 39.8, "HSE06": 35.2}, "principal_values_MHz": {"r²SCAN": [39.7, 40.0, 44.3], "LAK": [38.1, 38.5, 42.7], "HSE06": [33.3, 33.6, 38.6]}}, {"nucleus": "⁶⁹Ga of atom 15", "neighbours": "O at 1.85, 1.87 and 1.89 Å; nearest metal Zn at 2.87 Å", "from_the_defect_Å": 1.76, "in_the_perfect_film": "O at 1.84, 1.84, 1.86 and 1.87 Å; nearest metal Zn at 2.97 Å", "moved_from_there_Å": 0.2, "spin_in_s,_p_and_d": {"r²SCAN": "0.090 0.105 0.008", "LAK": "0.093 0.104 0.006", "HSE06": "0.095 0.110 0.010"}, "isotropic_coupling_MHz": {"r²SCAN": 1721, "LAK": 1797, "HSE06": 1793}, "principal_values_MHz": {"r²SCAN": [1651, 1653, 1859], "LAK": [1723, 1724, 1945], "HSE06": [1720, 1721, 1939]}}, {"nucleus": "¹⁷O of atom 107", "neighbours_(and_how_many_O_each_metal_has)": "Ga at 1.87 Å (3 O), Zn at 1.95 Å (4 O), Zn at 1.95 Å (4 O)", "from_the_defect_Å": 3.22, "in_the_perfect_film": "Ga at 1.86 Å (4 O), Zn at 1.95 Å (4 O), Zn at 1.95 Å (4 O)", "moved_from_there_Å": 0.13, "spin_in_s,_p_and_d": {"r²SCAN": "0.006 0.067 0.000", "LAK": "0.006 0.069 0.000", "HSE06": "0.006 0.064 0.000"}, "isotropic_coupling_MHz": {"r²SCAN": -48.0, "LAK": -50.5, "HSE06": -48.2}, "principal_values_MHz": {"r²SCAN": [-34.3, -34.6, -75.0], "LAK": [-37.4, -37.7, -76.3], "HSE06": [-34.9, -35.2, -74.5]}}, {"nucleus": "¹⁷O of atom 103", "neighbours_(and_how_many_O_each_metal_has)": "Ga at 1.84 Å (4 O), Ga at 1.85 Å (3 O), Zn at 1.95 Å (4 O)", "from_the_defect_Å": 2.91, "in_the_perfect_film": "Ga at 1.83 Å (4 O), Ga at 1.84 Å (4 O), Zn at 1.95 Å (4 O)", "moved_from_there_Å": 0.12, "spin_in_s,_p_and_d": {"r²SCAN": "0.003 0.059 0.000", "LAK": "0.003 0.061 0.000", "HSE06": "0.004 0.058 0.000"}, "isotropic_coupling_MHz": {"r²SCAN": -27.0, "LAK": -29.8, "HSE06": -26.6}, "principal_values_MHz": {"r²SCAN": [-14.8, -15.0, -51.4], "LAK": [-17.9, -18.1, -53.3], "HSE06": [-14.5, -14.9, -50.5]}}, {"nucleus": "⁶⁷Zn of atom 28", "neighbours": "O at 1.89, 1.92 and 2.05 Å; nearest metal Ga at 2.87 Å", "from_the_defect_Å": 2.05, "in_the_perfect_film": "O at 1.91, 1.99, 1.99 and 2.05 Å; nearest metal Zn at 2.93 Å", "moved_from_there_Å": 0.21, "spin_in_s,_p_and_d": {"r²SCAN": "0.013 0.032 0.017", "LAK": "0.011 0.032 0.017", "HSE06": "0.015 0.034 0.014"}, "isotropic_coupling_MHz": {"r²SCAN": 55.7, "LAK": 46.7, "HSE06": 61.7}, "principal_values_MHz": {"r²SCAN": [46.3, 50.9, 70.0], "LAK": [36.8, 41.3, 62.1], "HSE06": [52.5, 56.4, 76.2]}}, {"nucleus": "¹¹⁵In of atom 10", "neighbours": "O at 2.10, 2.11, 2.12, 2.18 and 2.19 Å; nearest metal Zn at 3.03 Å", "from_the_defect_Å": 5.19, "in_the_perfect_film": "O at 2.09, 2.11, 2.11, 2.16 and 2.21 Å; nearest metal Zn at 3.02 Å", "moved_from_there_Å": 0.07, "spin_in_s,_p_and_d": {"r²SCAN": "0.001 0.001 0.001", "LAK": "0.001 0.001 0.001", "HSE06": "0.001 0.001 0.000"}, "isotropic_coupling_MHz": {"r²SCAN": 44.3, "LAK": 36.9, "HSE06": 37.0}, "principal_values_MHz": {"r²SCAN": [43.0, 43.2, 46.7], "LAK": [35.5, 35.7, 39.5], "HSE06": [35.7, 35.9, 39.3]}}, {"nucleus": "¹¹⁵In of atom 3", "neighbours": "O at 2.03, 2.15, 2.19 and 2.26 Å; H at 1.78 Å; nearest metal Zn at 3.00 Å", "from_the_defect_Å": 1.78, "in_the_perfect_film": "O at 2.05, 2.09, 2.14, 2.18 and 2.26 Å; nearest metal Zn at 3.07 Å", "moved_from_there_Å": 0.26, "spin_in_s,_p_and_d": {"r²SCAN": "-0.002 0.001 0.004", "LAK": "-0.003 0.000 0.004", "HSE06": "-0.002 0.002 0.003"}, "isotropic_coupling_MHz": {"r²SCAN": -55.7, "LAK": -68.3, "HSE06": -54.1}, "principal_values_MHz": {"r²SCAN": [-48.8, -58.0, -60.4], "LAK": [-61.4, -71.1, -72.4], "HSE06": [-46.5, -56.7, -59.1]}}], "ESR_pattern's_standard_deviation_mT": {"whole": {"r²SCAN": 69.3, "LAK": 72.4, "HSE06": 72.1}, "without_the_nucleus_that_adds_most": {"r²SCAN": 7.5, "LAK": 8.2, "HSE06": 6.9}}, "run_times": ["r²SCAN single point with spin, and hyperfine couplings, in VASP (156 atoms): 2,324 s on 16 vCPUs (AMD EPYC).", "LAK single point with spin, and hyperfine couplings, in VASP (156 atoms): 1,631 s on 16 vCPUs (AMD EPYC).", "HSE06 single point with spin, and hyperfine couplings, in VASP (156 atoms): 2,415 s on 32 vCPUs (Intel Xeon)."]}